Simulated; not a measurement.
{"formula": "Th2Ga", "space_group": "I4/mcm", "property": "Bader charges", "method": {"name": "r²SCAN, with Bader's analysis of the density", "program": "our DFT code", "known_error": "In our tests on over 100 crystals, our DFT code's and VASP's mean charges of an element differed by 0.01 e in the median, and by about 0.3 e at most, in perchlorates, where our DFT code's match a calculation with all the electrons."}, "notes": ["A Bader charge is not an oxidation state: in a salt it's usually smaller, and in an alloy it also counts how the atoms share the space.", "Our own script averages the atoms' charges, and gives any maximum of the density on a bond between two like atoms of a non-metal or metalloid to those atoms.", "Electrons between the atoms, as in an electride, count as an atom's unless the density has a maximum there.", "The values leave out spin–orbit coupling."], "values": {"mean_charges_e": {"Th": 0.6, "Ga": -1.2}, "mean_basin_volumes_Å3": {"Th": 29.9, "Ga": 23.5}}, "structure": {"cell": {"a": 7.546, "c": 5.848}, "sites": [["Th", "8h", 0.1585, 0.6585, 0], ["Ga", "4a", 0, 0, 0.25]], "relaxed_in": "r²SCAN", "starting_structure": "a measured one from the Crystallography Open Database"}, "ground_state": {"method": "r²SCAN", "program": "our DFT code", "energy_above_hull_meV_per_atom": 0, "magnetic_order": "none"}, "run_times": {"this_property": ["Our DFT code, r²SCAN single point with Bader charges (6 atoms, 9×9×9 k-mesh): 37 s on 4 vCPUs (Intel Xeon)."]}}